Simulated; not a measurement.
{"formula": "YSi2", "space_group": "I4_1/amd", "property": "core-level shift in X-ray photoemission", "of": {"line": "Y 3d", "reference": "yttrium, in space group 194"}, "method": {"name": "r²SCAN without spin–orbit coupling, with a core electron lifted to the Fermi level on one atom in a supercell of 54 atoms, and the valence electrons relaxed (ΔSCF). Our own script subtracts the reference crystal's result", "program": "VASP 6.6.1", "known_error": "In our tests on 43 lines of metals it missed the measured shifts by 0.3 eV on average, and Pd's and Pt's in intermetallics were about 0.6 too high."}, "notes": ["A positive shift is a higher binding energy than the reference's. The initial-state part is from the level's depth in the ground state, and the screening part is positive where the hole is screened less well than in the reference. Satellites, vibrations and surfaces are left out.", "The level's depth is from the crystal's own cell, and the screening part from two runs of the supercell with the same settings, with the hole and without. There the hole's atom is a species of its own, and the others may have softer PAW files.", "The reference was calculated at its measured structure."], "caution": "The crystal's structure or ground state is in some doubt; see the notes after the results.", "values": {"binding_energy_from_the_fermi_level_eV": 156.37, "binding_energy_shift_eV": 0.57, "initial_state_part_eV": 0.33, "screening_part_eV": 0.23, "counted_from": "the Fermi level", "reference_counted_from": "the Fermi level"}, "structure": {"origin_choice": 2, "cell": {"a": 4.01, "c": 14.326}, "sites": [["Y", "4a", 0, 0.75, 0.125], ["Si", "8e", 0, 0.25, 0.2922]], "relaxed_in": "r²SCAN", "starting_structure": "a calculated one from the Materials Project"}, "ground_state": {"method": "r²SCAN", "program": "our DFT code", "energy_above_hull_meV_per_atom": 78, "magnetic_order": "none"}, "notes_on_the_results": {"notes": ["The remaining notes are on the crystal's structure and ground state.", "Learned potentials relaxed some other structures of this formula and put them higher, and DFT didn't calculate them, so one may still be lower."]}, "run_times": {"this_property": ["VASP, r²SCAN ground state with its core levels, 2 runs: 21 s (6 atoms, 800 k-points) and 54 s (2 atoms, 3,888 k-points) on 16 vCPUs.", "VASP, r²SCAN ΔSCF core-level binding energy from a ground state and a core-hole run, 2 runs (3×3×3 k-mesh): 9.4 min (36 atoms) and 16 min (54 atoms) on 16 vCPUs (AMD EPYC).", "Together these used 7.2 vCPU-hours.", "Its runs, timed or not, include those on its reference."]}}